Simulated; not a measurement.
{"formula": "HfFeSi", "space_group": "Pnma", "property": "surface energy and work function", "of": {"face": "(1 0 1)", "termination": "HfSi, with Hf at 0.35 Å beneath it as cut"}, "method": {"name": "r²SCAN on a slab", "program": "dft", "known_error": "In our r²SCAN tests on four faces of Fe and Ni, work functions were 0.25 to 1.0 eV too low, and Fe's mean surface energy matched measurement; other magnets' are untested."}, "notes": ["The slab was started in the crystal's magnetic order, and no other was tried at the face.", "The surface stress is rough: in our test on one face of a metal, it went from 0.8 to 1.9 N/m with the mesh and the thickness.", "The moments are sizes, for each element's outermost atoms, however deep those lie. Each is within a sphere whose radius is about 0.4 of its atom's shortest bond, so a change in that bond at the face changes the value by that alone.", "The cut breaks 16.6 Hf–Fe (2.97 to 3.18 Å), 16.6 Hf–Hf (3.25 to 3.45 Å), 16.6 Hf–Si (2.68 to 2.74 Å) and 5.5 Fe–Si (2.53 Å) bonds per nm², for the two new faces together.", "The slab is bare and stoichiometric. A learned potential (PET-OMat) chose its cut and starting positions, from which r²SCAN relaxed it. A reconstruction may have been missed, and no other thickness was tried.", "The values leave out spin–orbit coupling.", "The remaining notes are on the crystal's structure and ground state.", "r²SCAN can give a metal moments that are too large, or that the real one lacks, and can choose the wrong order."], "structure": {"cell": {"a": 6.523, "b": 3.618, "c": 7.575}, "sites": [["Hf", "4c", -0.0339, 0.25, 0.1757], ["Fe", "4c", 0.3687, 0.25, 0.9398], ["Si", "4c", 0.236, 0.25, 0.6265]], "relaxed_in": "r²SCAN", "starting_structure": "a calculated one from the Materials Project", "slab": {"atoms": 36, "thickness_A": 14.8, "surface_cell": {"a": 3.62, "b": 10.0, "gamma": 90.0}}}, "values": {"surface_energy_J_per_m2": 2.45, "work_function_eV": 3.86, "tensile_surface_stress_averaged_over_directions_N_per_m": 1.5, "outer_atoms_move_out_from_slab_middle_A": {"Hf": -0.16, "Si": 0.06}, "moment_within_spheres_of_topmost_atoms_μB": {"Fe": 2.61}, "their_moment_within_spheres_in_the_crystal_μB": {"Fe": 2.25}}, "ground_state": {"method": "r²SCAN", "program": "dft", "energy_above_hull_meV_per_atom": 0, "magnetic_order": "ferromagnetic"}, "run_times": {"this_property": ["The learned potential PET-OMat, first guess at the structure, which DFT may not use (12 atoms): 8 s on 4 vCPUs (AMD EPYC).", "The learned potential PET-OMat, screening and relaxations of candidate slabs, 3 runs (at most 96 atoms): from 31 s (1 face) to 3.3 min (13 faces) on 16 vCPUs, summing to 4.7 min.", "r²SCAN relaxation in a fixed cell, 4 runs (spin-polarised, cell with vacuum): from 1.7 min (24 atoms, 60 k-points, 6 steps) to 18 min (48 atoms, 30 k-points, 13 steps) on 16 vCPUs (AMD EPYC), summing to 25 min.", "r²SCAN single point, 8 runs (spin-polarised): from 35 s (12 atoms, 1,200 k-points) to 6.7 min (48 atoms, 60 k-points, cell with vacuum) on 16 vCPUs (AMD EPYC), summing to 17 min.", "Together these used 12 vCPU-hours.", "These runs were for 4 cuts of its faces together."]}}